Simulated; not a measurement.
{"formula": "CmSbBr6", "space_group": "C2", "property": "relaxed structure and formation energy", "method": {"name": "r²SCAN+rVV10", "program": "dft", "known_error": "On compounds of Pa to Cm in our tests, with or without rVV10, it missed over 50 measured formation enthalpies by 0.07 to 0.08 eV per atom and 147 volumes by 2.2% on average."}, "notes": ["DFT took every step of the relaxation. No distortion of lower symmetry was looked for, except any that an order of spins or orbitals brings, so the crystal may be unstable against one.", "The values with spin–orbit coupling rest on a further run, with no atom moved and the spins started along c. All the others leave it out. With Pa to Cm we haven't tested the coupling's effect on the formation energy against measurement, and it can differ much between functionals and between programs.", "The hull is built from a list of measured and predicted phases of these elements, in the same method. Most of those were relaxed by a learned potential and then loosely by DFT, which in a few left the potential's cell as it was.", "In our tests the cohesive energies of Th to Cm missed by up to 1 eV per atom.", "The density takes Cm's mass number as 247.", "A label such as Br1 counts that element's sites, in the structure's order.", "Through its 6 Br, Cm shares edges with 3 Sb. Through its 6 Br, Sb shares edges with 3 Cm.", "Our list of phases has no other structure of this formula, so none was compared.", "Nearly all the compounds of Cm from which the hull is built are copies of like elements' compounds, so a missing competing phase is likelier than usual.", "Curium has no stable isotope, so this crystal is radioactive.", "The gap of a halide in r²SCAN+rVV10 is typically 25 to 35% too narrow, by our tests.", "With spin–orbit coupling a gap in r²SCAN+rVV10 is usually too narrow, so it needn't be nearer the real one than the gap without.", "r²SCAN+rVV10 can choose the wrong magnetic order, or give one to a crystal that really has none."], "caution": "Some of these results are doubtful; see the notes after them.", "structure": {"cell": {"a": 7.145, "b": 12.349, "c": 6.753, "beta": 110.49}, "sites": [["Cm", "2a", 0, 0, 0], ["Sb", "2a", 0, 0.3328, 0], ["Br", "4c", 0.2375, 0.169, 0.2575], ["Br", "4c", 0.2419, 0.3361, 0.7496], ["Br", "4c", 0.2495, 0.9938, 0.7479]], "relaxed_in": "r²SCAN+rVV10", "before_relaxation": {"source": "a guess, made by putting other elements into another crystal's structure, with its cell estimated from like compounds, by learned potentials and a fit to DFT's volumes", "space_group": "C2", "cell": {"a": 7.266, "b": 12.58, "c": 7.154, "beta": 110.12}, "sites": [["Cm", "2a", 0, 0, 0], ["Sb", "2a", 0, 0.333, 0], ["Br", "4c", 0.2249, 0.1674, 0.2341], ["Br", "4c", 0.2336, 0.3492, 0.7591], ["Br", "4c", 0.2348, 0.9821, 0.7567]]}}, "values": {"formation_energy_eV_per_atom": -1.324, "energy_above_hull_meV_per_atom": 36, "cohesive_energy_eV_per_atom": 3.3, "band_gap_eV": 2.87, "gap_is_direct": false, "least_direct_gap_eV": 2.96, "density_g_per_cm3": 5.05, "volume_Å3_per_atom": 34.89, "magnetic_order": "ferromagnetic", "kind_of_order_is_decided_in_this_method": false, "net_moment_μB_per_formula_unit": 7.0, "formation_energy_with_spin_orbit_eV_per_atom": -1.307, "band_gap_with_spin_orbit_eV": 2.68, "dimensions_of_bonding": 2, "is_polar": true, "nearest_neighbours_Å": {"Sb–Br": 2.81, "Cm–Br": 2.86}, "neighbours": {"Cm": "6 Br at 2.86 Å [CmBr₆ octahedron, angles 86 to 92°]", "Sb": "6 Br (4 at 2.81 and 2 at 2.82 Å) [SbBr₆ octahedron]", "Br1": "1 Sb at 2.82 Å and 1 Cm at 2.86 Å", "Br2": "1 Sb at 2.81 Å and 1 Cm at 2.86 Å", "Br3": "1 Sb at 2.81 Å and 1 Cm at 2.86 Å"}, "lowest_mixture_of_other_formulas": [{"formula": "CmBr3", "space_group": "Cmcm", "share_of_atoms": 0.5, "formation_energy_eV_per_atom": -2.057, "structure_is_by_analogy": true}, {"formula": "SbBr3", "space_group": "Pnma", "share_of_atoms": 0.5, "formation_energy_eV_per_atom": -0.663, "structure_is_from": "the Materials Project"}], "energy_above_that_mixture_meV_per_atom": 36}, "notes_on_the_results": {"notes": ["Another state ties with parallel spins, which are shown by convention.", "The lowest orders that were compared lie within 1 meV per magnetic atom of each other, so in this method the crystal would order only below about 10 K, if at all, unless other pairs of spins couple more strongly.", "The strongest bonds, judged by their lengths, form layers, and the shortest contact between those is Br–Br at 3.89 Å.", "The formation energy is relative to antiferromagnetic distorted double hcp Cm, rhombohedral Sb and solid Br₂.", "The relaxed crystal is itself among the listed phases, one built by analogy with a form of GdSbBr₆.", "The magnetic order is undecided, since the lowest states are too close to rank with confidence.", "The band gap runs from the top of the valence bands at a point near k = (0.24, 0, 0.25) in the majority spin to the bottom of the conduction bands at the zone-boundary point k = (0.5, 0.5, −0.5) in the other. The least direct gap within one spin lies at a point near k = (0.21, 0.08, 0.31). Here k is in the reciprocal axes of the conventional cell."]}, "run_times": {"relaxation_and_ground_state": ["r²SCAN+rVV10 single point, 5 runs (spin-polarised): from 50 s (8 atoms, 36 k-points, light settings) to 2.5 min (8 atoms, 36 k-points) on 4 vCPUs (Intel Xeon), summing to 6.2 min.", "r²SCAN+rVV10 single point, 4 runs (16 atoms, spin-polarised, light settings): from 21 s (20 k-points) to 24 s (18 k-points) on 16 vCPUs (Intel Xeon), summing to 90 s.", "r²SCAN+rVV10 relaxation, 5 runs (spin-polarised): from 50 s (8 atoms, 36 k-points, 2 steps) to 3.8 min (8 atoms, 36 k-points, 11 steps) on 16 vCPUs (Intel Xeon), summing to 10 min.", "r²SCAN+rVV10 single point with band energies, 3 runs (8 atoms, 160 k-points, spin-polarised): from 40 s (bands at 11 k-points) to 87 s (bands at 80 k-points) on 16 vCPUs (Intel Xeon), summing to 3.2 min.", "r²SCAN+rVV10 single point with band energies (8 atoms, 3×3×3 k-mesh, bands at 15 k-points, spin-polarised): 97 s on 4 vCPUs (Intel Xeon).", "r²SCAN+rVV10+SOC single point with band energies, 2 runs (8 atoms, 3×3×3 k-mesh): 83 s (bands at 15 k-points) and 7.9 min (with a search for the band edges over many further k-points) on 16 vCPUs (Intel Xeon).", "Together these used 6.9 vCPU-hours."]}}